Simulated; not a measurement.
{"material": "amorphous Co₈₃Zr₁₀Ta₇", "nominal_atomic_percent": {"Co": 83.0, "Ta": 7.0, "Zr": 10.0}, "how_its_cells_were_made": "The learned potential PET-OMat-S 1.0 cooled 4 melts of about 100 atoms (starting temperature 1800 K) at 14 to 44 K/ps, with its pressure corrected to DFT's, to 45% of their starting temperature, and then to 300 K in a few ps. VASP, in r²SCAN at one k-point, with collinear spin from a ferromagnetic start, then relaxed each glass's atoms and volume at 0 K. So fast a quench leaves more disorder than a real glass has, and the composition may really crystallise or unmix.", "cell": "Number 2 of 4. One cell's values scatter about the glass's.", "atoms_in_the_cell": {"Co": 83, "Ta": 7, "Zr": 10}, "structure": {"method": "A learned potential's quench, relaxed in r²SCAN by VASP.", "cubic_cell_side_angstrom": 10.763, "positions_angstrom": {"Co": [[1.56, 4.75, 5.73], [7.73, 8.18, 3.38], [6.62, 9.2, 5.1], [0.13, 7.06, 9.87], [4.01, 3.55, 1.86], [2.01, 7.18, 5.19], [6.07, 9.98, 2.74], [0.12, 4.85, 9.09], [8.15, 9.48, 1.17], [9.97, 10.76, 9.74], [6.22, 7.79, 1.77], [0.59, 8.81, 6.29], [8.52, 2.06, 10.32], [8.41, 6.05, 9.02], [1.58, 3.81, 2.95], [6.37, 3.4, 1.23], [9.94, 2.35, 3.59], [9.74, 5.11, 6.96], [7.3, 0.48, 6.18], [8.66, 2.72, 6.1], [5.13, 5.72, 2.01], [3.69, 3.72, 6.38], [1.09, 6.5, 7.43], [7.82, 4.39, 4.72], [9.01, 3.55, 8.53], [2.9, 5.54, 1.65], [4.66, 8.55, 8.89], [2.63, 8.71, 10.22], [9.71, 7.45, 7.67], [1.26, 0.77, 3.33], [9.9, 4.61, 2.53], [6.84, 8.06, 10.3], [1.16, 2.4, 5.03], [4.63, 4.41, 10.49], [6.98, 1.98, 8.06], [8.9, 8.84, 5.56], [0.88, 8.9, 8.65], [2.28, 1.96, 7.06], [4.63, 7.15, 0.1], [3.11, 10.41, 8.41], [2.25, 3.84, 0.04], [9.17, 1.29, 7.98], [3.67, 10.59, 2.99], [7.57, 10.71, 9.91], [7.58, 5.02, 2.35], [5.48, 0.23, 8.59], [5.14, 1.53, 2.2], [6.39, 6.27, 3.94], [2.19, 4.09, 8.16], [6.08, 2.83, 5.85], [9.06, 6.38, 3.82], [7.32, 4.37, 7.21], [8.58, 2.82, 1.78], [9.01, 8.59, 9.64], [3.8, 8.45, 1.79], [4.56, 1.39, 6.82], [10.5, 6.73, 5.47], [0.92, 6.05, 3.42], [8.38, 10.52, 3.48], [7.26, 0.87, 1.34], [5.29, 7.5, 6.5], [9.58, 9.81, 7.59], [2.93, 8.2, 7.4], [1.85, 10.0, 1.54], [6.76, 5.76, 0.27], [0.57, 5.24, 0.79], [2.11, 8.85, 3.61], [5.17, 3.54, 8.15], [0.77, 0.39, 7.77], [4.84, 9.78, 6.69], [3.41, 6.02, 6.64], [7.01, 3.92, 9.67], [0.21, 2.84, 1.35], [9.1, 4.43, 0.08], [10.24, 4.28, 4.84], [3.51, 5.16, 4.1], [5.46, 5.13, 5.77], [5.29, 0.34, 4.7], [5.67, 3.94, 3.58], [0.0, 9.12, 0.37], [0.12, 2.95, 7.08], [5.93, 1.89, 10.29], [1.6, 0.12, 10.12]], "Ta": [[7.24, 1.89, 3.78], [2.47, 1.61, 1.28], [1.51, 7.48, 1.42], [3.51, 2.03, 9.38], [0.42, 2.36, 9.68], [10.06, 0.6, 1.5], [7.73, 6.63, 6.08]], "Zr": [[2.52, 10.42, 5.62], [5.74, 6.11, 8.53], [2.63, 6.21, 9.53], [3.61, 2.36, 4.25], [4.87, 10.23, 0.29], [10.04, 0.55, 5.43], [9.07, 6.97, 1.1], [7.12, 8.99, 7.8], [4.45, 7.98, 4.18], [10.44, 8.84, 3.4]]}}, "density": {"method": "The volume that VASP's r²SCAN gave after the learned potential's quench.", "known_error": "Against 31 measured amorphous metals it was 3% high on average, and its root-mean-square error in a change was 9%.", "g_per_cm3": 9.42}}